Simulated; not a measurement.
{"formula": "CdInSnCl5", "space_group": "C2/c", "property": "Mössbauer parameters", "of": {"nucleus": "119Sn"}, "method": {"name": "r²SCAN+rVV10", "program": "dft", "known_error": "In our tests its isomer shifts missed 27 measured ones by 0.12 mm/s on average, and its splittings were typically a quarter off, and too large for tin(II)."}, "notes": ["The parameters are for atoms at rest. Velocities are for the γ ray of 23.87 keV. The splitting has the sign of eQVzz, for the excited level's tabulated quadrupole moment Q of −132 mb (Stone, IAEA, INDC(NDS)-0833, 2021).", "The isomer shift is against CaSnO₃ or SnO₂, from the density at the nucleus by a straight line that is fitted to the measured shifts of 27 sites. How well it ranks similar crystals hasn't been tested.", "Spin–orbit coupling is left out, which can move the gradients at and beside In and Sn. In our tests it moved some heavy elements' by next to nothing, and Bi's in Bi₂Se₃ by over half.", "The remaining notes are on the crystal's structure and ground state.", "The gap of a halide in r²SCAN+rVV10 is typically 25 to 35% too narrow, by our tests."], "structure": {"cell": {"a": 8.91, "b": 12.189, "c": 9.713, "beta": 111.94}, "sites": [["Cd", "4e", 0, 0.3243, 0.25], ["In", "4e", 0, 0.6548, 0.25], ["Sn", "4a", 0, 0, 0], ["Cl", "4e", 0, 0.8933, 0.25], ["Cl", "8f", 0.1353, 0.2084, 0.1208], ["Cl", "8f", 0.1835, 0.4273, 0.4683]], "relaxed_in": "r²SCAN+rVV10", "starting_structure": "a calculated one from the Alexandria database"}, "values": {"sites": {"Sn": {"isomer_shift_mm_per_s": 4.37, "quadrupole_splitting_mm_per_s": 0.46, "Vzz_1e21_V_per_m2": -5.47, "asymmetry": 0.33, "Vzz_axis": "towards a neighbouring Cl"}}}, "ground_state": {"method": "r²SCAN+rVV10", "program": "dft", "energy_above_hull_meV_per_atom": 112, "magnetic_order": "none"}, "notes_on_the_results": {"notes": ["By Löwdin's projections, Sn's valence shell holds 1.96 s and 1.29 p electrons, of which the p orbital along the axis of Vzz holds 0.47 electrons, and the two across it 0.41 each on average. These counts move charge from anions to cations, so they compare only between sites with like neighbours, and to about 0.03 electron. In our tests an imbalance of under 0.2 electron followed the gradient poorly. In a few test crystals an s electron was worth about +3.6 mm/s of shift, and a p electron −0.4."]}, "run_times": {"this_property": ["r²SCAN+rVV10 single point with electric field gradients (16 atoms, 84 k-points): 14 s on 16 vCPUs (Intel Xeon).", "r²SCAN+rVV10 single point (16 atoms, 84 k-points): 18 s on 16 vCPUs (Intel Xeon).", "Together these used 8.5 vCPU-minutes."]}}